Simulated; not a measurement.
{"formula": "LaY2S3", "space_group": "P-3m1", "property": "electric field gradients and quadrupole couplings", "method": {"name": "r²SCAN", "program": "dft", "known_error": "In our tests on 74 crystals, 83 quadrupole couplings of various elements lay typically 10% from the measured ones, and within 25% four times in five, though small ones can be far off."}, "notes": ["The gradients are for atoms at rest. Vzz is the tensor's principal value of largest size. A coupling is the size of eQVzz/h, for the isotope's tabulated quadrupole moment Q (Stone, IAEA, INDC(NDS)-0833, 2021). A site's number counts its element's sites in the structure's order."], "caution": "Some of these results are doubtful; see the notes after them.", "structure": {"cell": {"a": 3.961, "c": 9.943}, "sites": [["La", "1a", 0, 0, 0], ["Y", "2d", "1/3", "2/3", 0.3375], ["S", "1b", 0, 0, 0.5], ["S", "2d", "1/3", "2/3", 0.8146]], "relaxed_in": "r²SCAN", "starting_structure": "a calculated one from the Open Quantum Materials Database"}, "values": {"sites": {"La": {"Vzz_1e21_V_per_m2": -4.0, "asymmetry": 0.0, "Vzz_axis": "along c", "isotope": "139La", "quadrupole_coupling_size_MHz": 19.9, "highest_NQR_line_MHz": 4.27}, "Y": {"Vzz_1e21_V_per_m2": 0.26, "asymmetry": 0.0}, "S1": {"Vzz_1e21_V_per_m2": -0.6, "asymmetry": 0.0, "isotope": "33S", "quadrupole_coupling_size_MHz": 1.0, "highest_NQR_line_MHz": 0.5}, "S2": {"Vzz_1e21_V_per_m2": 0.25, "asymmetry": 0.0, "isotope": "33S", "quadrupole_coupling_size_MHz": 0.416, "highest_NQR_line_MHz": 0.208}}}, "ground_state": {"method": "r²SCAN", "program": "dft", "energy_above_hull_meV_per_atom": 0, "magnetic_order": "none"}, "notes_on_the_results": {"notes": ["At Y, S1 and S2, a coarser mesh of k-points may change the gradient by up to a quarter, or by 0.04 × 10²¹ V/m² where it is small."]}, "run_times": {"this_property": ["r²SCAN single point with electric field gradients (6 atoms, 3,087 k-points): 9 s on 16 vCPUs (AMD EPYC).", "r²SCAN single point with electric field gradients (6 atoms, 1,792 k-points): 16 s on 4 vCPUs (AMD EPYC).", "Together these used 3.5 vCPU-minutes."]}}